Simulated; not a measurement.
{"formula": "Cu2Pt3O8", "space_group": "C2/m", "property": "relaxed structure and formation energy", "method": {"name": "r²SCAN+U (U = 3 eV on Cu)", "program": "our DFT code", "known_error": "On oxides, oxysalts and halides of mono- and divalent Cu in our tests, each left out of the fit of its elements' energies, it missed measured formation enthalpies by 0.02 eV per atom on average. Its competing phases and elements may have used any of our builds. Put on one zero, their energies agreed within 0.13 meV per atom in nine of ten, but about one magnetic run in fifty ended in another state."}, "notes": ["A learned potential took the relaxation's first steps, and DFT finished it. No distortion of lower symmetry was looked for, except any that an order of spins or orbitals brings, so the crystal may be unstable against one.", "The values with spin–orbit coupling rest on a further run, with no atom moved and the spins started along c. All the others leave it out. In our tests on six compounds, our DFT code and VASP differed by 0.01 eV per atom on average in the coupling's effect on the formation energy.", "The hull is built from a list of measured and predicted phases of these elements, in the same method. Most of those were relaxed by a learned potential and then loosely by DFT, which in a few left the potential's cell as it was.", "The energies of the metals with a U, and of O₂, F₂ and Cl₂, each have a shift that is fitted to measured formation enthalpies.", "A label such as Pt1 counts that element's sites, in the structure's order.", "The formation energy is relative to Cu's fitted energy, fcc Pt and O₂'s fitted energy.", "Our list of phases has no other structure of this formula, so none was compared.", "In our tests on ten oxides and oxychlorides of divalent Cu, the gap in r²SCAN with a U missed measured ones by 0.4 eV on average, and was from 1.0 too narrow to 0.4 too wide.", "r²SCAN+U can choose the wrong magnetic order, or give one to a crystal that really has none.", "Where Cu is beyond divalent, the gap and the moments can be false: r²SCAN with a U gave both to LaCuO₃, whose films are paramagnetic metals (Wang et al., arXiv:2504.07369, 2025)."], "caution": "Some of these results are doubtful; see the notes after them.", "structure": {"cell": {"a": 9.49, "b": 5.966, "c": 5.328, "beta": 101.09}, "sites": [["Cu", "4i", 0.2921, 0, 0.9396], ["Pt", "2a", 0, 0, 0], ["Pt", "4h", 0, 0.2525, 0.5], ["O", "4i", 0.1067, 0, 0.3627], ["O", "4i", 0.3937, 0, 0.6272], ["O", "8j", 0.1239, 0.2289, 0.8563]], "relaxed_in": "r²SCAN+U (U = 3 eV on Cu)", "before_relaxation": {"source": "a calculated one from the Alexandria database", "space_group": "C2/m", "cell": {"a": 9.474, "b": 6.13, "c": 5.377, "beta": 99.61}, "sites": [["Cu", "4i", 0.3085, 0, 0.9373], ["Pt", "2a", 0, 0, 0], ["Pt", "4h", 0, 0.2529, 0.5], ["O", "4i", 0.1059, 0, 0.3615], ["O", "4i", 0.3887, 0, 0.6187], ["O", "8j", 0.1224, 0.2304, 0.8537]]}}, "values": {"formation_energy_eV_per_atom": -0.673, "energy_above_hull_meV_per_atom": 79, "band_gap_eV": 0.27, "gap_is_direct": false, "least_direct_gap_eV": 0.44, "density_g_per_cm3": 9.43, "volume_Å3_per_atom": 11.38, "magnetic_order": "antiferromagnetic", "kind_of_order_is_decided_in_this_method": true, "net_moment_μB_per_formula_unit": 0.0, "formation_energy_with_spin_orbit_eV_per_atom": -0.694, "band_gap_with_spin_orbit_eV": 0.26, "dimensions_of_bonding": 3, "is_polar": false, "nearest_neighbours_Å": {"Pt–O": 1.98, "Cu–O": 2.03}, "neighbours": {"Cu": "5 O (2 at 2.03 and 3 at 2.08 Å) [CuO₅ square pyramid]", "Pt1": "6 O (2 at 2.00 and 4 at 2.04 Å) [PtO₆ octahedron, angles 82 to 98°]", "Pt2": "6 O (2 at 1.98, 2 at 2.03 and 2 at 2.04 Å) [PtO₆ octahedron, angles 81 to 97°]", "O1": "3 Pt (1 at 2.00 and 2 at 2.03 Å)", "O2": "2 Pt at 1.98 Å and 1 Cu at 2.08 Å", "O3": "2 Cu at 2.03 and 2.08 Å and 2 Pt at 2.04 Å"}, "shortest_distances_of_other_pairs_Å": {"Cu–Pt": 2.85, "Pt–Pt": 2.95, "Cu–Cu": 3.19}, "lowest_mixture_of_other_formulas": [{"formula": "CuPtO3", "space_group": "Cmmm", "share_of_atoms": 0.769, "formation_energy_eV_per_atom": -0.761, "structure_is_from": "Alexandria"}, {"formula": "PtO2", "space_group": "Pnnm", "share_of_atoms": 0.231, "formation_energy_eV_per_atom": -0.724, "structure_is_from": "the Materials Project"}], "energy_above_that_mixture_meV_per_atom": 79}, "notes_on_the_results": {"notes": ["Through its 5 O, Cu shares edges with 2 Cu and 1 Pt, and corners with 8 Pt. Through its 6 O, Pt1 shares edges with 2 Cu and 4 Pt, and corners with 4 Cu. Through its 6 O, Pt2 shares edges with 4 Pt, and corners with 6 Cu.", "Occupations of the d shells' natural orbitals, out of 1 for each spin, with U = 3 eV on Cu: Cu, majority 1.00 × 2, 0.99 × 3 and minority 1.00 × 2, 0.99 × 2, 0.35.", "The electrons with a U may settle in several states, and this is the lowest that a search found in this cell.", "The band gap is indirect, from the zone-boundary point k = (1, 0, 0) to the zone-boundary point k = (0.5, 0.5, 0). The least direct gap lies at the zone-boundary point k = (1, 0, 0). Here k is in the reciprocal axes of the conventional cell.", "Spin–orbit coupling changes the gap by at most a third, and on average narrows the direct gaps by under a third of the least one, so the bands are taken not to be inverted by it."]}, "run_times": {"relaxation_and_ground_state": ["The learned potential PET-MAD, first guess at the structure, which DFT may not use (13 atoms): 16 s on 4 vCPUs (AMD EPYC).", "Our DFT code, r²SCAN+U single point, 14 runs (13 atoms): from 10 s (135 k-points, light settings) to 28 s (135 k-points, spin-polarised, light settings) on 4 vCPUs (AMD EPYC), summing to 4.2 min.", "Our DFT code, r²SCAN+U single point, 8 runs (spin-polarised): from 11 s (26 atoms, 72 k-points, light settings) to 32 s (13 atoms, 288 k-points) on 16 vCPUs (AMD EPYC), summing to 2.8 min.", "Our DFT code, r²SCAN+U search for the lowest filling of the orbitals, 2 runs (13 atoms, 18 k-points, spin-polarised, light settings): 18 s to 4.5 min each on 4 vCPUs (AMD EPYC).", "Our DFT code, r²SCAN+U relaxation, 2 runs (13 atoms, spin-polarised): 22 s (135 k-points, 6 steps) and 31 s (288 k-points, 7 steps) on 16 vCPUs (AMD EPYC).", "Our DFT code, r²SCAN+U single point with band energies, 2 runs (13 atoms, 288 k-points, spin-polarised): 25 s (bands at 35 k-points) and 43 s (bands at 243 k-points) on 16 vCPUs (AMD EPYC).", "Our DFT code, r²SCAN+U single point with band energies (13 atoms, 84 k-points, bands at 10 k-points, spin-polarised): 27 s on 4 vCPUs (AMD EPYC).", "Our DFT code, r²SCAN+U+SOC single point with band energies, 2 runs (13 atoms, 84 k-points): 21 s (bands at 10 k-points) and 62 s (with a search for the band edges over many further k-points) on 16 vCPUs (AMD EPYC).", "Together these used 2.3 vCPU-hours."]}}